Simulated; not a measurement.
{"formula": "SrCl2·6H2O", "space_group": "P321", "property": "Seebeck coefficient against doping and temperature", "of": {"carriers": "electrons"}, "method": {"name": "Boltzmann equation at a constant relaxation time, on HSE06's bands with spin–orbit coupling, as our own script fitted them to its levels and r²SCAN's", "program": "The DFT code and BoltzTraP2 26.3.1", "known_error": "In our only tests with gaps over 1 eV in r²SCAN, on three oxides and TiCoSb, whose gaps reach 2.2 eV, it fell short of all 14 measured coefficients, typically by a third."}, "notes": ["BoltzTraP2 interpolated the bands from 80 k-points that symmetry leaves distinct, and misses further points near the edges by about 1 meV.", "Each mass is that of one parabolic band with as many electrons and the same conductivity or Seebeck coefficient.", "The values without an axis are for grains of all orientations side by side.", "While one sign of carrier conducts, the coefficient depends on how the relaxation time changes with energy, and not on its length. The second set of values has scattering in proportion to the density of states, which in doped crystals missed measurements by more, nearly always falling short, and sometimes had the wrong sign.", "The highest power factor is sought among the dopings of 10¹⁷ to 10²¹ per cm³ that give the coefficient the carriers' own sign, and leave the Fermi level within 0.5 eV of the gap.", "Doping only moves the Fermi level in the static crystal's bands, which is crude at 10²¹ per cm³. Phonon drag and polarons are left out, and whether the crystal can be so doped or so heated isn't calculated.", "The remaining notes are on the crystal's structure and ground state.", "The gap in r²SCAN+rVV10 is typically 20 to 30% too narrow, by our tests."], "caution": "Some of these results are doubtful; see the notes after them.", "values": {"net_doping_per_cm3": [1e+18, 1e+19, 1e+20, 1e+21], "seebeck_coefficient_microvolt_per_K": {"300 K": [-394, -204, -64, null], "600 K": [-484, -289, -117, null], "900 K": [-537, -341, -158, null]}, "seebeck_coefficient_with_scattering_by_density_of_states_microvolt_per_K": {"300 K": [-345, -162, -41, null], "600 K": [-436, -242, -82, null], "900 K": [-488, -292, -116, null]}, "seebeck_coefficient_by_axis_microvolt_per_K": {"a": {"300 K": [-394, -204, -64, null], "600 K": [-484, -289, -117, null], "900 K": [-537, -341, -158, null]}, "c": {"300 K": [-394, -204, -64, null], "600 K": [-484, -289, -117, null], "900 K": [-538, -341, -159, null]}}, "conductivity_over_relaxation_time_1e18_per_ohm_m_s": {"300 K": [0.06, 0.6, 5.8, null], "600 K": [0.059, 0.58, 5.7, null], "900 K": [0.057, 0.57, 5.6, null]}, "conductivity_over_relaxation_time_by_axis_1e18_per_ohm_m_s": {"a": {"300 K": [0.06, 0.6, 5.8, null], "600 K": [0.059, 0.59, 5.7, null], "900 K": [0.057, 0.57, 5.6, null]}, "c": {"300 K": [0.059, 0.59, 5.7, null], "600 K": [0.058, 0.58, 5.6, null], "900 K": [0.057, 0.57, 5.5, null]}}, "fermi_level_above_the_conduction_band_bottom_eV": {"300 K": [-0.05, 0.02, 0.16, null], "600 K": [-0.16, -0.04, 0.15, null], "900 K": [-0.29, -0.11, 0.12, null]}, "conductivity_mass_in_electron_masses": {"300 K": [0.47, 0.47, 0.49, null], "600 K": [0.48, 0.48, 0.5, null], "900 K": [0.49, 0.49, 0.51, null]}, "seebeck_mass_in_electron_masses": {"300 K": [0.46, 0.46, 0.47, null], "600 K": [0.47, 0.47, 0.47, null], "900 K": [0.47, 0.47, 0.47, null]}, "highest_power_factor_over_relaxation_time_1e10_W_per_m_K2_s": {"300 K": 2.8, "600 K": 7.8, "900 K": 14}, "doping_at_that_power_factor_per_cm3": {"300 K": 3e+19, "600 K": 8e+19, "900 K": 1e+20}, "seebeck_coefficient_at_that_power_factor_microvolt_per_K": {"300 K": -130, "600 K": -132, "900 K": -135}, "gap_of_these_bands_eV": 6.5}, "structure": {"cell": {"a": 7.886, "c": 4.013}, "sites": [["Sr", "1a", 0, 0, 0], ["O", "3e", 0.3245, 0, 0], ["O", "3f", 0.7768, 0, 0.5], ["H", "6g", 0.0981, 0.4472, 0.0998], ["H", "6g", 0.1129, 0.7576, 0.5185], ["Cl", "2d", "1/3", "2/3", 0.4273]], "relaxed_in": "r²SCAN+rVV10", "starting_structure": "a measured one from the Crystallography Open Database"}, "ground_state": {"method": "r²SCAN+rVV10", "program": "dft", "energy_above_hull_meV_per_atom": 0, "magnetic_order": "none"}, "notes_on_the_results": {"notes": ["The bands are r²SCAN's, corrected by a fit to HSE06's own levels at 41 k-points. Near the edges the fit misses a point that is left out of it by about 2 meV, on average.", "The bands have a gap of 6.50 eV, against a gap of 5.61 eV in r²SCAN with spin–orbit coupling.", "Within 0.3 eV of their bottom, the conduction bands have minima at Γ (one valley).", "A null Seebeck coefficient at one doping is where the Fermi level would lie over 0.5 eV beyond the gap, which wasn't calculated."]}, "run_times": {"this_property": ["r²SCAN single point, 2 runs (21 atoms): 9 s (45 k-points) and 10 s (243 k-points) on 4 vCPUs (AMD EPYC).", "r²SCAN single point with band energies (21 atoms, 45 k-points, bands at 54 k-points): 6 s on 16 vCPUs (AMD EPYC).", "r²SCAN single point with band energies (21 atoms, 45 k-points, bands at 3 k-points): 5 s on 4 vCPUs (AMD EPYC).", "r²SCAN+SOC single point with band energies, 4 runs (21 atoms, 45 k-points): from 19 s (bands at 10 k-points) to 62 s (bands at 66 k-points) on 16 vCPUs (Intel Xeon), summing to 2.2 min.", "Gaussian-process model of a hybrid's correction to the bands, 3 runs: 1 to 2 s each on 4 vCPUs (AMD EPYC), summing to 5 s.", "HSE06+SOC single point with band energies, 2 runs (21 atoms, 36 k-points, light settings): 2.9 min (bands at 18 k-points) and 4.4 min (bands at 13 k-points) on 16 vCPUs.", "BoltzTraP2, band interpolation and Boltzmann transport (21 atoms, 20 bands, 80 irreducible k-points): 9 s on 4 vCPUs (AMD EPYC).", "BoltzTraP2, band interpolation and search for valleys (21 atoms, 20 bands, 80 irreducible k-points): 3 s on 4 vCPUs (AMD EPYC).", "Together these used 2.6 vCPU-hours."]}}